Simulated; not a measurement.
{"formula": "SrPtNpO6", "space_group": "P-31c", "property": "band gap", "method": {"name": "HSE06, without phonons or spin–orbit coupling", "program": "dft", "known_error": "We have no test on such magnets, and in our tests on four magnetic dioxides of actinides HSE06 missed the measured gap by 0.3 eV on average."}, "notes": ["The least direct gap is taken within one spin.", "Spin–orbit coupling, which is left out, splits a partly filled f shell, and may change this gap markedly.", "The remaining notes are on the crystal's structure and ground state.", "A partly filled 5f shell has several states in r²SCAN, and a calculation can end in one that is up to 0.1 eV per atom above the lowest, with another gap and another ranking of the magnetic orders.", "The ground state's moments on neptunium are the spins alone, without the orbital moments that spin–orbit coupling brings. The real moments on neptunium, and their order, may be quite different, or they may vanish.", "r²SCAN puts the filled 5f levels of neptunium too high and the empty ones too low, so the real gap may be much wider than r²SCAN's, as it was by 1.5 to 2 eV in our tests of three dioxides.", "r²SCAN can choose the wrong magnetic order, or give one to a crystal that really has none."], "caution": "The crystal's structure or ground state is in some doubt; see the notes after the results.", "values": {"band_gap_eV": 2.93, "gap_type": "indirect", "valence_top_at": "Γ", "conduction_bottom_at": "M", "least_direct_gap_eV": 2.98, "least_direct_gap_at": "Γ", "band_gap_with_spin_orbit_eV": null}, "structure": {"cell": {"a": 5.31, "c": 11.087}, "sites": [["Sr", "2b", 0, 0, 0], ["Pt", "2c", "1/3", "2/3", 0.25], ["Np", "2d", "2/3", "1/3", 0.25], ["O", "12i", 0.0086, 0.3626, 0.1478]], "relaxed_in": "r²SCAN", "starting_structure": "a calculated one from the Alexandria database"}, "ground_state": {"method": "r²SCAN", "program": "dft", "energy_above_hull_meV_per_atom": 53, "band_gap_eV": 1.72, "band_gap_with_spin_orbit_eV": 1.61, "magnetic_order": "ferromagnetic", "kind_of_order_is_decided_in_this_method": false}, "notes_on_the_results": {"notes": ["Both edges belong to the majority spin.", "HSE06 with spin–orbit coupling isn't set up here for magnets. The change that the coupling makes in r²SCAN would leave a gap of 2.82 eV, but what it does to this partly filled shell there needn't hold in HSE06.", "The remaining notes are on the crystal's structure and ground state.", "The magnetic order is undecided, since the lowest states are too close to rank with confidence."]}, "run_times": {"this_property": ["HSE06 single point, 2 runs (18 atoms, 32 k-points, spin-polarised): 53 to 78 s each on 16 vCPUs.", "PBEsol+U single point, 2 runs (18 atoms, 12 k-points, spin-polarised): 12 s each on 4 vCPUs (Intel Xeon).", "PBEsol+U search for the lowest filling of the orbitals (18 atoms, 12 k-points, spin-polarised, light settings): 2.7 min on 4 vCPUs (Intel Xeon).", "Together these used 47 vCPU-minutes."]}}